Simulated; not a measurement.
{"series": "Permittivity and gap: a (hkl) superlattice of rock-salt MgO and ZnO, with 2 and 2 planes of cations in turn, stress-free", "what_changes": "the layers' plane", "about": "These values are gathered from the members' own records, and the series may have further members that aren't given here. A pair of members is compared in the methods that have both. The methods disagree on it if two put it in opposite orders, each by more than any stated margin, and it's otherwise too close to tell if one is within that margin. Signs are counted likewise. A percentage is null where the mean size is within the margin. Agreement between methods doesn't show that they're right.", "quantities": [{"quantity": "1000 over the static permittivity normal to the layers", "methods_and_checks": ["DFT in VASP at 0 K, in small ordered cells, from structures that the learned potential PET-MAD proposed. Each functional has its own relaxations. Of the checks against measurements that bear on such cells, r²SCAN+rVV10 passed 2 and missed none, as the members' records say. None was of a superlattice. Measured films of about Mg₁₃Be₃O₁₆ have a permittivity of 18 (Lee and others), nearly twice MgO's, which this method misses: r²SCAN+rVV10 gives about 9.6, against MgO's 9.5."], "members": [{"member": "(001)", "r²SCAN+rVV10": 71.5, "PBEsol": 66.1, "LDA": 71.4}, {"member": "(110)", "r²SCAN+rVV10": 73.2, "PBEsol": 67.0, "LDA": 72.2}, {"member": "(111)", "r²SCAN+rVV10": 74.4, "PBEsol": 68.0, "LDA": 73.4}], "agreement": {"margin": 0.6, "all methods": {"on_each_member's_sign": {"agree": 3, "disagree": 0}, "on_each_pair's_order": {"agree": 3, "disagree": 0}}, "PBEsol against r²SCAN+rVV10": {"on_each_member's_sign": {"agree": 3, "disagree": 0}, "on_each_pair's_order": {"agree": 3, "disagree": 0}, "mean_difference": -6.0, "mean_absolute_difference_as_percent_of_the_mean_size": 8.2, "mean_absolute_difference_in_changes_between_members_as_percent_of_their_mean_size": 34.5}, "LDA against r²SCAN+rVV10": {"on_each_member's_sign": {"agree": 3, "disagree": 0}, "on_each_pair's_order": {"agree": 3, "disagree": 0}, "mean_difference": -0.7, "mean_absolute_difference_as_percent_of_the_mean_size": 1.0, "mean_absolute_difference_in_changes_between_members_as_percent_of_their_mean_size": 31.0}}}, {"quantity": "1000 over the mean static permittivity", "methods_and_checks": ["DFT in VASP at 0 K, in small ordered cells, from structures that the learned potential PET-MAD proposed. Each functional has its own relaxations. Of the checks against measurements that bear on such cells, r²SCAN+rVV10 passed 2 and missed none, as the members' records say. None was of a superlattice. Measured films of about Mg₁₃Be₃O₁₆ have a permittivity of 18 (Lee and others), nearly twice MgO's, which this method misses: r²SCAN+rVV10 gives about 9.6, against MgO's 9.5."], "members": [{"member": "(001)", "r²SCAN+rVV10": 68.8, "PBEsol": 61.7, "LDA": 66.6}, {"member": "(110)", "r²SCAN+rVV10": 68.0, "PBEsol": 61.3, "LDA": 66.2}, {"member": "(111)", "r²SCAN+rVV10": 67.5, "PBEsol": 60.2, "LDA": 65.0}], "agreement": {"margin": 0.6, "all methods": {"on_each_member's_sign": {"agree": 3, "disagree": 0}, "on_each_pair's_order": {"agree": 1, "disagree": 0, "too_close_to_tell": 2}}, "PBEsol against r²SCAN+rVV10": {"on_each_member's_sign": {"agree": 3, "disagree": 0}, "on_each_pair's_order": {"agree": 1, "disagree": 0, "too_close_to_tell": 2}, "mean_difference": -7.03, "mean_absolute_difference_as_percent_of_the_mean_size": 10.3, "mean_absolute_difference_in_changes_between_members_as_percent_of_their_mean_size": 46.2}, "LDA against r²SCAN+rVV10": {"on_each_member's_sign": {"agree": 3, "disagree": 0}, "on_each_pair's_order": {"agree": 1, "disagree": 0, "too_close_to_tell": 2}, "mean_difference": -2.17, "mean_absolute_difference_as_percent_of_the_mean_size": 3.2, "mean_absolute_difference_in_changes_between_members_as_percent_of_their_mean_size": 53.8}}}, {"quantity": "the permittivity between fields of ±1 MV/cm normal to the layers", "methods_and_checks": ["DFT in VASP at 0 K, in small ordered cells, from structures that the learned potential PET-MAD proposed. Each functional has its own relaxations. For such cells it has no check against measurements."], "members": [{"member": "(001)", "r²SCAN+rVV10": 13.5, "PBEsol": 15.1, "LDA": 14.0}, {"member": "(110)", "r²SCAN+rVV10": 13.7, "PBEsol": 14.9, "LDA": 13.9}, {"member": "(111)", "r²SCAN+rVV10": 13.3, "PBEsol": 14.7, "LDA": 13.6}], "agreement": {"margin": 0.4, "all methods": {"on_each_member's_sign": {"agree": 3, "disagree": 0}, "on_each_pair's_order": {"agree": 0, "disagree": 0, "too_close_to_tell": 3}}, "PBEsol against r²SCAN+rVV10": {"on_each_member's_sign": {"agree": 3, "disagree": 0}, "on_each_pair's_order": {"agree": 0, "disagree": 0, "too_close_to_tell": 3}, "mean_difference": 1.4, "mean_absolute_difference_as_percent_of_the_mean_size": 10.4, "mean_absolute_difference_in_changes_between_members_as_percent_of_their_mean_size": null}, "LDA against r²SCAN+rVV10": {"on_each_member's_sign": {"agree": 3, "disagree": 0}, "on_each_pair's_order": {"agree": 0, "disagree": 0, "too_close_to_tell": 3}, "mean_difference": 0.333, "mean_absolute_difference_as_percent_of_the_mean_size": 2.5, "mean_absolute_difference_in_changes_between_members_as_percent_of_their_mean_size": null}}}, {"quantity": "the gap, in eV", "methods_and_checks": ["DFT in VASP at 0 K, in small ordered cells, from structures that the learned potential PET-MAD proposed. Each functional has its own relaxations, but for the hybrids and any G₀W₀, which are on the r²SCAN+rVV10 structures. Of the checks against measurements that bear on such cells, HSE06 passed 1 and missed none, as the members' records say. None was of a superlattice."], "members": [{"member": "(001)", "r²SCAN+rVV10": 2.74, "PBEsol": 1.99, "LDA": 2.24, "HSE06": 3.95, "dielectric-dependent hybrid": 4.59}, {"member": "(110)", "r²SCAN+rVV10": 3.2, "PBEsol": 2.42, "LDA": 2.7, "HSE06": 4.38, "dielectric-dependent hybrid": 5.07}, {"member": "(111)", "r²SCAN+rVV10": 2.99, "PBEsol": 2.23, "LDA": 2.5, "HSE06": 4.17, "dielectric-dependent hybrid": 4.86}], "agreement": {"margin": 0.02, "all methods": {"on_each_member's_sign": {"agree": 3, "disagree": 0}, "on_each_pair's_order": {"agree": 3, "disagree": 0}}, "PBEsol against r²SCAN+rVV10": {"on_each_member's_sign": {"agree": 3, "disagree": 0}, "on_each_pair's_order": {"agree": 3, "disagree": 0}, "mean_difference": -0.763, "mean_absolute_difference_as_percent_of_the_mean_size": 25.6, "mean_absolute_difference_in_changes_between_members_as_percent_of_their_mean_size": 6.5}, "LDA against r²SCAN+rVV10": {"on_each_member's_sign": {"agree": 3, "disagree": 0}, "on_each_pair's_order": {"agree": 3, "disagree": 0}, "mean_difference": -0.497, "mean_absolute_difference_as_percent_of_the_mean_size": 16.7, "mean_absolute_difference_in_changes_between_members_as_percent_of_their_mean_size": 2.2}, "HSE06 against r²SCAN+rVV10": {"on_each_member's_sign": {"agree": 3, "disagree": 0}, "on_each_pair's_order": {"agree": 3, "disagree": 0}, "mean_difference": 1.19, "mean_absolute_difference_as_percent_of_the_mean_size": 40.0, "mean_absolute_difference_in_changes_between_members_as_percent_of_their_mean_size": 6.5}, "dielectric-dependent hybrid against r²SCAN+rVV10": {"on_each_member's_sign": {"agree": 3, "disagree": 0}, "on_each_pair's_order": {"agree": 3, "disagree": 0}, "mean_difference": 1.86, "mean_absolute_difference_as_percent_of_the_mean_size": 62.6, "mean_absolute_difference_in_changes_between_members_as_percent_of_their_mean_size": 4.3}}}]}